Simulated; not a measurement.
{"formula": "BaPo", "space_group": "Fm-3m", "property": "relaxed structure and formation energy", "method": {"name": "r²SCAN+rVV10", "program": "our DFT code", "known_error": "On compounds with a large volume per atom in our tests, it missed measured formation enthalpies by 0.06 eV per atom and volumes by 1.7% on average."}, "notes": ["A learned potential took the relaxation's first steps, and DFT finished it. No distortion of lower symmetry was looked for, except any that an order of spins or orbitals brings, so the crystal may be unstable against one.", "The values with spin–orbit coupling rest on a further run, with no atom moved. All the others leave it out. In our tests on six compounds, our DFT code and VASP differed by 0.01 eV per atom on average in the coupling's effect on the formation energy.", "The hull is built from a list of measured and predicted phases of these elements, in the same method. Most of those were relaxed by a learned potential and then loosely by DFT, which in a few left the potential's cell as it was.", "Without spin–orbit coupling, which lowers free atoms of Tl, Pb, Bi and Po, the cohesive energy is too high.", "The density takes Po's mass number as 209.", "Nearly all the compounds of Po from which the hull is built are copies of like elements' compounds, so a missing competing phase is likelier than usual.", "Polonium has no stable isotope, so this crystal is radioactive.", "Without spin–orbit coupling, the gap in r²SCAN+rVV10 of a compound of Pb, Bi or Po can be far wider than the real one, as it is in PbTe and Bi₂Te₃.", "With spin–orbit coupling a gap in r²SCAN+rVV10 is usually too narrow, so it needn't be nearer the real one than the gap without."], "values": {"formation_energy_eV_per_atom": -1.865, "energy_above_hull_meV_per_atom": 0, "cohesive_energy_eV_per_atom": 4.2, "band_gap_eV": 1.74, "gap_is_direct": false, "least_direct_gap_eV": 2.17, "density_g_per_cm3": 6.3, "volume_Å3_per_atom": 45.65, "magnetic_order": "none", "formation_energy_with_spin_orbit_eV_per_atom": -1.765, "band_gap_with_spin_orbit_eV": 1.01, "least_direct_gap_with_spin_orbit_eV": 1.5, "dimensions_of_bonding": 3, "is_polar": false, "nearest_neighbours_Å": {"Ba–Po": 3.57}, "neighbours": {"Ba": "6 Po at 3.57 Å [octahedron]", "Po": "6 Ba at 3.57 Å [octahedron]"}, "lowest_mixture_of_other_formulas": [{"formula": "Ba6Po5", "space_group": "C2/m", "share_of_atoms": 0.611, "formation_energy_eV_per_atom": -1.648, "structure_is_by_analogy": true}, {"formula": "Ba3Po4", "space_group": "Fdd2", "share_of_atoms": 0.389, "formation_energy_eV_per_atom": -1.492, "structure_is_by_analogy": true}], "energy_above_that_mixture_meV_per_atom": -278}, "measured": ["Measured: density 6.3 g/cm³ (halite type)."], "structure": {"cell": {"a": 7.148}, "sites": [["Ba", "4a", 0, 0, 0], ["Po", "4b", 0.5, 0.5, 0.5]], "relaxed_in": "r²SCAN+rVV10", "before_relaxation": {"source": "a calculated one from the Materials Cloud three-dimensional crystals database, as copied in the data set Massive Atomic Diversity", "space_group": "Fm-3m", "cell": {"a": 7.085}, "sites": [["Ba", "4a", 0, 0, 0], ["Po", "4b", 0.5, 0.5, 0.5]]}}, "notes_on_the_results": {"notes": ["The formation energy is relative to bcc Ba and simple cubic Po.", "Another structure of this formula, one built by analogy with a form of BaBi, in space group P6_3/mmc, lies 80 meV per atom above the crystal.", "The relaxed crystal is itself among the listed phases, one built by analogy with a form of BaTe.", "No moments survive from a start with parallel spins.", "The band gap is indirect, from Γ to X. The least direct gap lies at X."]}, "run_times": {"relaxation_and_ground_state": ["Our DFT code, r²SCAN+rVV10 single point, 2 runs (2 atoms): 2 s (4×4×4 k-mesh) and 8 s (5×5×5 k-mesh, spin-polarised) on 4 vCPUs.", "Our DFT code, r²SCAN+rVV10 relaxation, 2 runs (2 atoms, 3 steps): 7 s (5×5×5 k-mesh) and 10 s (432 k-points) on 4 vCPUs (Intel Xeon 6975P-C).", "Our DFT code, r²SCAN+rVV10 single point with band energies, 2 runs (2 atoms, 5×5×5 k-mesh): 4 s (bands at 29 k-points) and 5 s (bands at 5 k-points) on 4 vCPUs (Intel Xeon).", "Our DFT code, r²SCAN+rVV10+SOC single point with band energies, 2 runs (2 atoms, 4×4×4 k-mesh): 13 s (bands at 8 k-points) and 20 s (with a search for the band edges over many further k-points) on 4 vCPUs (Intel Xeon).", "Together these used 4.6 vCPU-minutes."]}}